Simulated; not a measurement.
{"formula": "MoO2", "space_group": "R3m", "property": "band gap", "method": {"name": "HSE06, without phonons or spin–orbit coupling, but for the values that name the coupling", "program": "dft", "known_error": "In our tests on 150 semiconductors to which it gave 1 to 4 eV, HSE06 missed the measured gap by 0.3 eV on average, and was up to about 1 eV too narrow in ionic ones."}, "notes": ["HSE06's band edges were sought on its k-mesh, at points where the ground state's bands lie at or near their edges, and where its own levels pointed to a narrower gap. So a place that symmetry doesn't fix is usually taken from those bands, and is only rough.", "Coordinates of k are in the reciprocal axes of the conventional cell."], "values": {"band_gap_eV": 1.1, "gap_type": "indirect", "valence_top_at": "zone-boundary point k = (0, 0, 1.5)", "conduction_bottom_at": "near k = (0.33, 0.33, 0.1)", "least_direct_gap_eV": 2.23, "least_direct_gap_at": "zone-boundary point k = (0, 0, 1.5)", "band_gap_with_spin_orbit_eV": 1.1}, "structure": {"cell": {"a": 2.807, "c": 14.768}, "sites": [["Mo", "3a", 0, 0, 0], ["O", "3a", 0, 0, 0.2512], ["O", "3a", 0, 0, 0.4155]], "relaxed_in": "r²SCAN+U+rVV10 (U = 2.7 eV on Mo)", "starting_structure": "a calculated one from the Open Quantum Materials Database"}, "ground_state": {"method": "r²SCAN+U+rVV10", "program": "dft", "energy_above_hull_meV_per_atom": 299, "band_gap_eV": 0.53, "magnetic_order": "none"}, "notes_on_the_results": {"notes": ["Spin–orbit coupling doesn't change the gap in r²SCAN on this structure, and so is taken not to change HSE06's.", "The remaining notes are on the crystal's structure and ground state.", "The crystal lies 299 meV per atom above another structure of this formula, one from the Materials Project in space group P4_2/mnm."]}, "run_times": {"this_property": ["HSE06 single point with band energies (3 atoms, 500 k-points, bands at 2 k-points): 10 s on 16 vCPUs (AMD EPYC).", "r²SCAN single point, 2 runs (3 atoms): 2 s (256 k-points) and 3 s (1,323 k-points) on 4 vCPUs (AMD EPYC).", "r²SCAN single point with band energies, 3 runs (3 atoms, 784 k-points): from 3 s (bands at 25 k-points) to 5 s (bands at 398 k-points) on 4 vCPUs (AMD EPYC), summing to 11 s.", "r²SCAN+SOC single point with band energies (3 atoms, 500 k-points, with a search for the band edges over many further k-points): 5 s on 4 vCPUs (AMD EPYC).", "Together these used 4.1 vCPU-minutes.", "Of these, the runs added for a hybrid functional (methods run: HSE06) used 2.7 vCPU-minutes.", "Of these, the runs added for a study of the band edges with spin–orbit coupling (methods run: r²SCAN, r²SCAN+SOC) used 84 vCPU-seconds.", "A calculation may also rest on runs that weren't added for it."]}}